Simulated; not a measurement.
{"formula": "Ca4CuAuN2", "space_group": "Amm2", "property": "electric field gradients and quadrupole couplings", "method": {"name": "r²SCAN", "program": "dft", "known_error": "These runs use's own PAW data, which differ from the ground state's."}, "notes": ["The gradients are for atoms at rest. Vzz is the tensor's principal value of largest size. A coupling is the size of eQVzz/h, for the isotope's tabulated quadrupole moment Q (Stone, IAEA, INDC(NDS)-0833, 2021). A site's number counts its element's sites in the structure's order.", "Spin–orbit coupling is left out, which can move the gradients at and beside Au. In our tests it moved some heavy elements' by next to nothing, and Bi's in Bi₂Se₃ by over half."], "caution": "The crystal's structure or ground state is in some doubt; see the notes after the results.", "structure": {"cell": {"a": 4.809, "b": 3.563, "c": 18.093}, "sites": [["Ca", "2a", 0, 0, 0], ["Ca", "2a", 0, 0, 0.1804], ["Ca", "2b", 0.5, 0, 0.388], ["Ca", "2b", 0.5, 0, 0.5678], ["Cu", "2a", 0, 0, 0.8152], ["Au", "2b", 0.5, 0, 0.7517], ["N", "2a", 0, 0, 0.5916], ["N", "2b", 0.5, 0, 0.976]], "relaxed_in": "r²SCAN", "starting_structure": "a calculated one from the Open Quantum Materials Database"}, "values": {"sites": {"Ca1": {"Vzz_1e21_V_per_m2": -5.07, "asymmetry": 0.1, "isotope": "43Ca", "quadrupole_coupling_size_MHz": 5.0, "highest_NQR_line_MHz": 1.07}, "Ca2": {"Vzz_1e21_V_per_m2": 5.42, "asymmetry": 0.41, "isotope": "43Ca", "quadrupole_coupling_size_MHz": 5.35, "highest_NQR_line_MHz": 1.13}, "Ca3": {"Vzz_1e21_V_per_m2": 5.7, "asymmetry": 0.32, "isotope": "43Ca", "quadrupole_coupling_size_MHz": 5.62, "highest_NQR_line_MHz": 1.19}, "Ca4": {"Vzz_1e21_V_per_m2": -5.16, "asymmetry": 0.14, "isotope": "43Ca", "quadrupole_coupling_size_MHz": 5.09, "highest_NQR_line_MHz": 1.09}, "Cu": {"Vzz_1e21_V_per_m2": -2.97, "asymmetry": 0.72, "isotope": "63Cu", "quadrupole_coupling_size_MHz": 15.8, "highest_NQR_line_MHz": 8.54}, "Au": {"Vzz_1e21_V_per_m2": -20.4, "asymmetry": 0.42, "Vzz_axis": "along a", "isotope": "197Au", "quadrupole_coupling_size_MHz": 269, "highest_NQR_line_MHz": 139}, "N1": {"Vzz_1e21_V_per_m2": -1.0, "asymmetry": 0.16, "isotope": "14N", "quadrupole_coupling_size_MHz": 0.494, "highest_NQR_line_MHz": 0.39}, "N2": {"Vzz_1e21_V_per_m2": -1.1, "asymmetry": 0.11, "isotope": "14N", "quadrupole_coupling_size_MHz": 0.545, "highest_NQR_line_MHz": 0.424}}}, "ground_state": {"method": "r²SCAN", "program": "dft", "energy_above_hull_meV_per_atom": 56, "magnetic_order": "none"}, "notes_on_the_results": {"notes": ["By Löwdin's projections in the DFT code, Au's d orbitals hold 9.77 electrons, and dxy + dx²−y² − (dxz + dyz)/2 − dz² is +0.02, with z along the axis of Vzz. These counts move charge from anions to cations, so they compare only between sites with like neighbours, and to about 0.03 electron. A positive imbalance makes Vzz more positive, but uneven p orbitals, which aren't counted, often outweigh it.", "The gradient at Au is less sure than the known error says. Those of linear gold(I) were 11 to 38% too small, and those of square-planar gold(III) up to 1.9 mm/s off, most of all where the measured one is near zero.", "At Ca1, Ca2, Ca3, Ca4, Cu, N1 and N2, a coarser mesh of k-points may change the gradient by up to a quarter, or by 0.04 × 10²¹ V/m² where it is small.", "The remaining notes are on the crystal's structure and ground state.", "The ground state's bands, in r²SCAN, touch or overlap only slightly, and that functional can close a real gap."]}, "run_times": {"this_property": ["r²SCAN single point with electric field gradients (8 atoms, 2,750 k-points): 2.1 min on 4 vCPUs (Intel Xeon).", "r²SCAN single point with electric field gradients on a coarser k-mesh as a check (8 atoms, 1,260 k-points): 1.7 min on 4 vCPUs (Intel Xeon).", "r²SCAN single point (8 atoms, 560 k-points): 51 s on 4 vCPUs (AMD EPYC).", "Together these used 19 vCPU-minutes."]}}